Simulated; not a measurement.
{"formula": "CaTiSiO5", "space_group": "C2/c", "property": "shifts of the vibrations at Γ with pressure", "method": {"name": "harmonic modes at Γ, from force constants by perturbation theory in r²SCAN, in cells with 2% less and more volume, with the shape and atoms relaxed", "program": "The DFT code, with our own scripts for the modes and their slopes", "known_error": "In our tests on 14 insulators without moments, half of 62 measured slopes, all under 10 cm⁻¹ per GPa, were met within 0.4, and nine in ten within 1.1."}, "notes": ["A Grüneisen parameter is −d ln ν/d ln V, and a slope is that times the frequency over the bulk modulus, both at zero pressure and 0 K.", "In our tests, two codes' Grüneisen parameters differed by up to 0.15 for lines above 170 cm⁻¹, and mostly by up to 0.4 for those from 90 to 150, and none under 90 was compared. For a line near 90 cm⁻¹ that pressure softens fast, they were −5.9 and −4.4.", "Polar modes are taken at their transverse frequencies.", "The cell's angles change too, so the axes' changes needn't add up to the volume's.", "The remaining notes are on the crystal's structure and ground state.", "A measured crystal that otherwise matches it is reported with a distortion to a lower symmetry, which the calculated one lacks.", "In a wide-gap oxide of Ti, V, Nb, Ta, Mo or W, the gap in r²SCAN is typically 0 to 15% below the measured edge of absorption, by our tests."], "structure": {"cell": {"a": 6.574, "b": 8.697, "c": 7.038, "beta": 113.81}, "sites": [["Ca", "4e", 0, 0.3296, 0.25], ["Ti", "4a", 0, 0, 0], ["Si", "4e", 0, 0.681, 0.25], ["O", "4e", 0, 0.0702, 0.25], ["O", "8f", 0.1013, 0.2125, 0.6169], ["O", "8f", 0.1853, 0.4352, 0.9102]], "relaxed_in": "r²SCAN", "starting_structure": "a calculated one from the Materials Project"}, "values": {"highest_mode_slope_cm-1_per_GPa": 5.8, "highest_mode_gruneisen_parameter": 0.77, "least_gruneisen_parameter_of_modes_from_50_cm-1": -2.1, "modes": [{"frequency_cm-1": 81, "symmetry": "Bg", "allowed_in": "Raman", "gruneisen_parameter": -2.1, "slope_cm-1_per_GPa": -1.3, "kinetic_energy_and_motion": "Ca 73%, O 25%"}, {"frequency_cm-1": 82, "symmetry": "Bu", "allowed_in": "infrared", "gruneisen_parameter": 23.0, "slope_cm-1_per_GPa": 14.4, "kinetic_energy_and_motion": "Ti 54%, O 28%; stretches Ti–O"}, {"frequency_cm-1": 94, "symmetry": "Bu", "allowed_in": "infrared", "gruneisen_parameter": 4.7, "slope_cm-1_per_GPa": 3.4, "kinetic_energy_and_motion": "Ca 60%, Ti 38%"}, {"frequency_cm-1": 145, "symmetry": "Bg", "allowed_in": "Raman", "gruneisen_parameter": -0.7, "slope_cm-1_per_GPa": -0.8, "kinetic_energy_and_motion": "O 63%, Ca 20%, Si 17%"}, {"frequency_cm-1": 166, "symmetry": "Au", "allowed_in": "infrared", "gruneisen_parameter": 0.5, "slope_cm-1_per_GPa": 0.6, "kinetic_energy_and_motion": "O 53%, Ti 36%"}, {"frequency_cm-1": 177, "symmetry": "Ag", "allowed_in": "Raman", "gruneisen_parameter": 1.44, "slope_cm-1_per_GPa": 1.9, "kinetic_energy_and_motion": "O 57%, Ca 29%"}, {"frequency_cm-1": 182, "symmetry": "Bu", "allowed_in": "infrared", "gruneisen_parameter": 2.6, "slope_cm-1_per_GPa": 3.6, "kinetic_energy_and_motion": "O 41%, Ca 31%, Ti 23%"}, {"frequency_cm-1": 199, "symmetry": "Bg", "allowed_in": "Raman", "gruneisen_parameter": 1.65, "slope_cm-1_per_GPa": 2.5, "kinetic_energy_and_motion": "O 83%; turns SiO₄ groups"}, {"frequency_cm-1": 220, "symmetry": "Bu", "allowed_in": "infrared", "gruneisen_parameter": 0.01, "slope_cm-1_per_GPa": 0.0, "kinetic_energy_and_motion": "O 65%, Ca 27%"}, {"frequency_cm-1": 226, "symmetry": "Bg", "allowed_in": "Raman", "gruneisen_parameter": 3.06, "slope_cm-1_per_GPa": 5.2, "kinetic_energy_and_motion": "Ca 84%"}, {"frequency_cm-1": 249, "symmetry": "Bu", "allowed_in": "infrared", "gruneisen_parameter": 0.99, "slope_cm-1_per_GPa": 1.9, "kinetic_energy_and_motion": "O 66%, Ti 20%"}, {"frequency_cm-1": 263, "symmetry": "Au", "allowed_in": "infrared", "gruneisen_parameter": 0.51, "slope_cm-1_per_GPa": 1.0, "kinetic_energy_and_motion": "O 45%, Ca 30%, Ti 20%"}, {"frequency_cm-1": 291, "symmetry": "Ag", "allowed_in": "Raman", "gruneisen_parameter": 1.83, "slope_cm-1_per_GPa": 4.0, "kinetic_energy_and_motion": "Ca 65%, O 33%"}, {"frequency_cm-1": 295, "symmetry": "Bu", "allowed_in": "infrared", "gruneisen_parameter": 0.45, "slope_cm-1_per_GPa": 1.0, "kinetic_energy_and_motion": "Ti 38%, O 38%, Ca 22%"}, {"frequency_cm-1": 303, "symmetry": "Bg", "allowed_in": "Raman", "gruneisen_parameter": 0.9, "slope_cm-1_per_GPa": 2.1, "kinetic_energy_and_motion": "O 83%, Si 17%; turns SiO₄ groups"}, {"frequency_cm-1": 306, "symmetry": "Au", "allowed_in": "infrared", "gruneisen_parameter": 0.81, "slope_cm-1_per_GPa": 1.9, "kinetic_energy_and_motion": "O 46%, Ti 42%"}, {"frequency_cm-1": 306, "symmetry": "Bu", "allowed_in": "infrared", "gruneisen_parameter": 1.34, "slope_cm-1_per_GPa": 3.1, "kinetic_energy_and_motion": "O 62%, Ti 36%; stretches Ti–O"}, {"frequency_cm-1": 318, "symmetry": "Ag", "allowed_in": "Raman", "gruneisen_parameter": 0.82, "slope_cm-1_per_GPa": 2.0, "kinetic_energy_and_motion": "O 84%, Si 16%"}, {"frequency_cm-1": 327, "symmetry": "Bu", "allowed_in": "infrared", "gruneisen_parameter": 0.67, "slope_cm-1_per_GPa": 1.7, "kinetic_energy_and_motion": "O 79%, Ti 16%; turns SiO₄ groups"}, {"frequency_cm-1": 330, "symmetry": "Au", "allowed_in": "infrared", "gruneisen_parameter": 0.94, "slope_cm-1_per_GPa": 2.4, "kinetic_energy_and_motion": "Ti 54%, O 38%"}, {"frequency_cm-1": 336, "symmetry": "Bg", "allowed_in": "Raman", "gruneisen_parameter": 1.38, "slope_cm-1_per_GPa": 3.5, "kinetic_energy_and_motion": "O 69%, Si 24%; shifts SiO₄ groups"}, {"frequency_cm-1": 356, "symmetry": "Bg", "allowed_in": "Raman", "gruneisen_parameter": 0.32, "slope_cm-1_per_GPa": 0.9, "kinetic_energy_and_motion": "O 89%"}, {"frequency_cm-1": 357, "symmetry": "Au", "allowed_in": "infrared", "gruneisen_parameter": 0.67, "slope_cm-1_per_GPa": 1.8, "kinetic_energy_and_motion": "O 58%, Ca 20%, Ti 17%"}, {"frequency_cm-1": 378, "symmetry": "Ag", "allowed_in": "Raman", "gruneisen_parameter": 0.76, "slope_cm-1_per_GPa": 2.2, "kinetic_energy_and_motion": "O 99%; bends SiO₄ groups"}, {"frequency_cm-1": 402, "symmetry": "Au", "allowed_in": "infrared", "gruneisen_parameter": 1.06, "slope_cm-1_per_GPa": 3.2, "kinetic_energy_and_motion": "O 82%, Ti 17%; bends SiO₄ groups"}, {"frequency_cm-1": 425, "symmetry": "Ag", "allowed_in": "Raman", "gruneisen_parameter": 1.38, "slope_cm-1_per_GPa": 4.5, "kinetic_energy_and_motion": "O 96%"}, {"frequency_cm-1": 459, "symmetry": "Au", "allowed_in": "infrared", "gruneisen_parameter": 0.64, "slope_cm-1_per_GPa": 2.2, "kinetic_energy_and_motion": "O 89%; bends SiO₄ groups"}, {"frequency_cm-1": 462, "symmetry": "Bu", "allowed_in": "infrared", "gruneisen_parameter": 1.9, "slope_cm-1_per_GPa": 6.7, "kinetic_energy_and_motion": "O 84%; stretches Ti–O"}, {"frequency_cm-1": 489, "symmetry": "Ag", "allowed_in": "Raman", "gruneisen_parameter": 0.88, "slope_cm-1_per_GPa": 3.3, "kinetic_energy_and_motion": "O 95%"}, {"frequency_cm-1": 490, "symmetry": "Bu", "allowed_in": "infrared", "gruneisen_parameter": 0.66, "slope_cm-1_per_GPa": 2.5, "kinetic_energy_and_motion": "O 66%, Si 26%; bends SiO₄ groups"}, {"frequency_cm-1": 536, "symmetry": "Bg", "allowed_in": "Raman", "gruneisen_parameter": 0.47, "slope_cm-1_per_GPa": 1.9, "kinetic_energy_and_motion": "O 82%, Si 18%; bends SiO₄ groups"}, {"frequency_cm-1": 539, "symmetry": "Au", "allowed_in": "infrared", "gruneisen_parameter": 0.28, "slope_cm-1_per_GPa": 1.2, "kinetic_energy_and_motion": "O 63%, Si 24%; bends SiO₄ groups"}, {"frequency_cm-1": 553, "symmetry": "Bu", "allowed_in": "infrared", "gruneisen_parameter": 0.63, "slope_cm-1_per_GPa": 2.7, "kinetic_energy_and_motion": "O 71%, Si 21%; bends SiO₄ groups"}, {"frequency_cm-1": 559, "symmetry": "Bg", "allowed_in": "Raman", "gruneisen_parameter": 0.65, "slope_cm-1_per_GPa": 2.8, "kinetic_energy_and_motion": "O 73%, Si 24%; bends SiO₄ groups"}, {"frequency_cm-1": 570, "symmetry": "Ag", "allowed_in": "Raman", "gruneisen_parameter": 0.44, "slope_cm-1_per_GPa": 1.9, "kinetic_energy_and_motion": "O 77%, Si 22%; bends SiO₄ groups"}, {"frequency_cm-1": 597, "symmetry": "Au", "allowed_in": "infrared", "gruneisen_parameter": 1.23, "slope_cm-1_per_GPa": 5.6, "kinetic_energy_and_motion": "Ti 66%, O 33%; stretches Ti–O"}, {"frequency_cm-1": 758, "symmetry": "Bg", "allowed_in": "Raman", "gruneisen_parameter": 1.34, "slope_cm-1_per_GPa": 7.7, "kinetic_energy_and_motion": "O 87%; stretches Ti–O"}, {"frequency_cm-1": 845, "symmetry": "Bu", "allowed_in": "infrared", "gruneisen_parameter": 0.64, "slope_cm-1_per_GPa": 4.1, "kinetic_energy_and_motion": "O 57%, Si 43%; stretches Si–O antisymmetrically"}, {"frequency_cm-1": 861, "symmetry": "Au", "allowed_in": "infrared", "gruneisen_parameter": 0.84, "slope_cm-1_per_GPa": 5.5, "kinetic_energy_and_motion": "O 72%, Si 27%; stretches Si–O"}, {"frequency_cm-1": 865, "symmetry": "Bg", "allowed_in": "Raman", "gruneisen_parameter": 0.75, "slope_cm-1_per_GPa": 4.9, "kinetic_energy_and_motion": "O 60%, Si 40%; stretches Si–O antisymmetrically"}, {"frequency_cm-1": 878, "symmetry": "Ag", "allowed_in": "Raman", "gruneisen_parameter": 0.89, "slope_cm-1_per_GPa": 5.9, "kinetic_energy_and_motion": "O 74%, Si 26%; stretches Si–O"}, {"frequency_cm-1": 882, "symmetry": "Bu", "allowed_in": "infrared", "gruneisen_parameter": 0.95, "slope_cm-1_per_GPa": 6.4, "kinetic_energy_and_motion": "O 61%, Si 38%; stretches Si–O antisymmetrically"}, {"frequency_cm-1": 896, "symmetry": "Au", "allowed_in": "infrared", "gruneisen_parameter": 0.47, "slope_cm-1_per_GPa": 3.2, "kinetic_energy_and_motion": "O 80%, Si 19%; stretches Si–O"}, {"frequency_cm-1": 916, "symmetry": "Ag", "allowed_in": "Raman", "gruneisen_parameter": 0.43, "slope_cm-1_per_GPa": 3.0, "kinetic_energy_and_motion": "O 85%; stretches Si–O"}, {"frequency_cm-1": 989, "symmetry": "Bg", "allowed_in": "Raman", "gruneisen_parameter": 0.77, "slope_cm-1_per_GPa": 5.8, "kinetic_energy_and_motion": "O 71%, Si 28%; stretches Si–O antisymmetrically"}], "bulk_modulus_GPa": 132, "percent_change_of_axes_for_1_percent_of_volume": {"a": 0.5, "b": 0.2, "c": 0.4}}, "measured": ["Measured: bulk modulus 131.4 GPa (titanite structure, A2/a, isothermal, high-pressure phase, fit to data above 3.6 GPa, K' fixed at 4, high-pressure X-ray diffraction).", "Measured: bulk modulus 131.4 GPa (titanite A2/a, isothermal, high-pressure A2/a phase, fit to data above 3.6 GPa, K' fixed at 4, high-pressure X-ray diffraction)."], "ground_state": {"method": "r²SCAN", "program": "dft", "energy_above_hull_meV_per_atom": 0, "magnetic_order": "none"}, "notes_on_the_results": {"notes": ["A separate calculation of its harmonic spectrum, by frozen waves, found no imaginary mode at its own wavevectors."]}, "run_times": {"this_property": ["r²SCAN relaxation in a fixed cell, 9 runs (16 atoms, 245 k-points): from 11 s (1 step) to 22 s (5 steps) on 16 vCPUs (AMD EPYC), summing to 2.3 min.", "r²SCAN DFPT Γ-point phonons with their ground state, 3 runs (16 atoms, 48 k-points): 19 to 23 s each on 16 vCPUs (Intel Xeon), summing to 65 s.", "Together these used 54 vCPU-minutes."]}}